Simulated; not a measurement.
{"material": "amorphous Ge₃₇Si₂₄S₃₉", "family": "selector and phase-change alloys", "design": {"base": "Ge", "second": "Si", "second_percent": 24, "third": "S", "third_percent": 39, "fourth": null, "fourth_percent": 0}, "nominal_atomic_percent": {"Ge": 37.0, "S": 39.0, "Si": 24.0}, "method": "One cell of this glass, which learned potentials quenched from the melt and DFT then relaxed. One cell's values scatter about the glass's. The melts were cooled under a load, which was chosen to bring six trial glasses near their measured densities. So fast a quench leaves more disorder than a real glass has, and the composition may really crystallise or unmix. VASP then calculated the cells in r²SCAN+rVV10 at one k-point, without spin. A cell counts as relaxed if no force is over 0.15 eV/Å. A learned potential proposes how the ions follow a strain or a field, and directions in which it slides are pinned. That can leave one cell's modulus a fifth too high. The moduli are Voigt's averages, an upper bound. Neighbours are counted within 0.4 Å of the sum of their covalent radii but not across four-membered rings, and their means are over the atoms. The mean bond length averages each kind of bond's median. The formation energy is from the elements' crystals and molecules, whose runs had their own cutoff and k-meshes, with no correction. The electrons' responses are plain r²SCAN's. The spectrum is of independent electrons on a finer mesh, with the empty bands raised by HSE06's shift. Tauc's line is fitted where α is 100,000 to 400,000 per cm. The index is at 1550 nm, from that spectrum alone. The index leaves out the defects' absorption, below the Tauc gap or under 0.25 eV in r²SCAN. A nearly gapless cell's index can be a fifth from the others'.", "check_against_measurements": {"summary": "Against measurements on chalcogenide films and glasses, this method's mean error, and its root-mean-square error in a change, were: density 3% low and 4% (32 cases, and 1 with no value); Young's modulus 14% low and 20% (32 cases); index 7% high and 11% (18 cases); dielectric constant κ 4% high and 24% (8 cases, and 2 with no value); Tauc gap 22% low and 29% (27 cases). Over amorphous materials of all sorts, they were 1% high and 2% for 50 bond lengths, and 1% high and 13% for 53 coordination numbers. Between like materials the Tauc gap did no better than predicting no change. There were too few cases to judge dielectric constant κ. No formation energy or thermal conductivity was compared.", "properties": {"density": {"bar": "met", "least_change_taken_as_resolved": "10%"}, "Young's modulus": {"bar": "missed, with an error in a change of 20%, against a bar of 13% and 44% for predicting no change", "least_change_taken_as_resolved": "22%"}, "refractive index": {"bar": "missed, with an error in a change of 11%, against a bar of 3.5% and 22% for predicting no change", "least_change_taken_as_resolved": "13%"}, "mean bond length": {"bar": "missed, with an error in a change of 2.7% among films, against a bar of 2% and 22% for predicting no change", "least_change_taken_as_resolved": "4%"}, "mean coordination number": {"bar": "missed, with an error in a change of 13% (15% among films), against a bar of 10% and 69% for predicting no change", "least_change_taken_as_resolved": "17%"}}, "failed": {"Tauc gap, between like materials": "an error in a change of 29%, against a bar of 9% and 24% for predicting no change"}}, "caution": "Some of these results are doubtful; see the notes after them.", "atoms_in_the_cell": {"Ge": 37, "S": 39, "Si": 24}, "density_g_per_cm3": 3.12, "youngs_modulus_gpa": 36.876, "mean_coordination": 3.14, "mean_bond_length_angstrom": 2.313, "formation_energy_ev_per_atom": -0.196, "bulk_modulus_gpa": 24.228, "shear_modulus_gpa": 14.794, "failures": [], "structure_from_the_learned_potential": {"cubic_cell_side_angstrom": 13.461, "positions_angstrom": {"Ge": [[11.019, 5.646, 9.226], [7.534, 0.528, 1.663], [10.528, 8.201, 9.211], [3.863, 2.441, 4.111], [9.832, 9.668, 7.327], [12.47, 0.66, 4.84], [8.418, 7.499, 3.926], [11.603, 10.594, 0.225], [9.196, 0.291, 8.395], [6.704, 3.263, 12.475], [10.643, 13.115, 6.477], [4.827, 12.61, 12.693], [12.216, 9.754, 10.287], [6.435, 13.25, 10.958], [7.981, 2.529, 8.955], [1.468, 10.514, 12.43], [8.696, 7.889, 10.788], [1.587, 10.965, 1.384], [11.256, 12.928, 0.87], [8.843, 0.059, 3.667], [9.12, 4.363, 10.21], [7.33, 4.035, 7.028], [6.289, 2.564, 1.289], [5.919, 2.139, 10.359], [7.911, 6.153, 1.776], [12.978, 9.788, 2.032], [11.175, 12.727, 3.271], [12.819, 11.685, 11.847], [7.324, 6.055, 10.194], [9.512, 9.616, 4.773], [12.926, 0.607, 12.795], [1.363, 13.386, 0.905], [8.548, 6.273, 7.007], [8.103, 11.549, 7.76], [3.261, 1.115, 13.146], [6.927, 4.214, 2.992], [8.503, 11.809, 5.356]], "S": [[2.817, 10.645, 8.166], [1.733, 7.501, 10.136], [5.833, 9.223, 6.071], [4.88, 12.11, 2.947], [4.093, 8.742, 12.69], [1.3, 0.753, 3.084], [6.208, 6.817, 0.472], [9.668, 5.949, 4.946], [11.852, 2.563, 3.621], [5.116, 13.17, 7.593], [4.112, 2.205, 1.648], [3.169, 6.988, 5.691], [11.865, 4.699, 7.329], [2.751, 10.394, 4.845], [12.702, 1.573, 8.864], [12.337, 6.237, 2.565], [2.432, 0.321, 9.87], [9.207, 1.92, 4.904], [13.188, 11.042, 8.695], [5.057, 4.464, 7.212], [12.754, 7.241, 12.748], [7.366, 9.705, 11.019], [9.935, 9.178, 13.076], [12.793, 4.798, 10.473], [13.01, 10.44, 5.524], [1.744, 3.495, 8.203], [1.335, 4.211, 4.046], [4.797, 4.817, 3.618], [10.346, 2.453, 13.317], [0.499, 3.545, 0.968], [10.196, 12.942, 10.303], [5.85, 1.383, 4.741], [3.98, 5.509, 11.617], [1.815, 0.233, 6.696], [7.335, 10.407, 1.09], [4.556, 8.606, 2.825], [4.885, 8.137, 9.329], [9.59, 5.614, 0.373], [1.937, 6.781, 1.533]], "Si": [[6.095, 12.156, 1.182], [0.48, 8.546, 11.502], [4.425, 10.232, 9.518], [3.114, 12.747, 8.096], [3.742, 10.663, 11.754], [6.78, 7.319, 5.673], [11.62, 10.444, 3.894], [6.079, 11.844, 9.026], [7.33, 2.871, 4.94], [1.305, 1.417, 8.414], [9.319, 0.593, 0.108], [0.731, 5.222, 2.284], [6.063, 5.533, 12.195], [4.969, 5.813, 5.583], [13.403, 7.581, 1.303], [3.688, 7.507, 11.001], [3.49, 10.479, 2.82], [11.764, 11.096, 7.14], [13.124, 3.692, 8.715], [8.996, 3.942, 12.579], [0.346, 2.643, 2.899], [4.094, 8.757, 4.917], [8.388, 10.608, 12.67], [8.639, 12.799, 11.767]]}}, "structure_relaxed_by_dft": {"cubic_cell_side_angstrom": 13.489, "positions_angstrom": {"Ge": [[10.938, 5.378, 9.183], [7.538, 0.506, 1.672], [9.984, 7.635, 8.554], [3.956, 2.511, 4.325], [9.837, 9.73, 7.234], [12.349, 0.716, 4.519], [8.415, 7.571, 3.86], [11.848, 10.952, 13.483], [9.266, 0.376, 8.417], [6.587, 3.146, 12.518], [10.747, 13.119, 6.56], [4.931, 12.565, 12.699], [11.943, 9.087, 10.171], [6.404, 13.278, 10.834], [7.9, 2.488, 8.994], [1.676, 10.544, 12.409], [8.473, 7.787, 10.489], [1.723, 10.936, 1.402], [11.24, 13.143, 0.748], [8.859, 0.113, 3.667], [9.013, 4.281, 10.298], [7.384, 4.046, 7.085], [6.25, 2.534, 1.372], [5.745, 2.146, 10.288], [7.809, 6.167, 1.77], [13.005, 9.904, 1.931], [11.101, 12.716, 3.106], [0.004, 12.276, 12.169], [7.123, 5.919, 10.368], [9.544, 9.697, 4.717], [13.066, 1.014, 13.14], [1.494, 13.35, 0.963], [8.529, 6.279, 6.881], [8.142, 11.63, 7.74], [3.359, 1.11, 13.246], [6.991, 4.202, 3.041], [8.568, 11.912, 5.355]], "S": [[2.685, 10.607, 8.309], [1.653, 7.698, 10.186], [5.897, 9.271, 6.143], [5.13, 12.012, 2.877], [4.23, 8.644, 12.692], [1.104, 0.788, 3.361], [5.876, 6.532, 0.654], [9.727, 6.032, 4.906], [11.877, 2.71, 3.483], [5.029, 13.046, 7.456], [4.074, 2.228, 1.81], [3.197, 7.054, 5.762], [11.643, 4.257, 7.328], [2.856, 10.475, 4.837], [12.796, 1.454, 9.137], [12.375, 6.292, 2.695], [2.576, 0.337, 9.884], [9.308, 1.979, 4.898], [12.873, 10.913, 9.142], [5.117, 4.549, 7.269], [12.958, 7.141, 12.908], [7.466, 9.812, 10.8], [10.397, 9.539, 12.402], [12.806, 4.83, 10.372], [13.066, 10.517, 5.6], [1.655, 3.413, 8.083], [1.327, 4.294, 4.304], [4.822, 4.823, 3.69], [10.231, 2.585, 0.018], [0.79, 3.729, 1.153], [10.297, 13.195, 10.348], [5.944, 1.428, 4.887], [3.764, 5.461, 11.623], [1.657, 0.083, 6.787], [7.704, 10.367, 0.88], [4.707, 8.589, 2.919], [4.81, 8.056, 9.295], [9.418, 5.79, 0.246], [1.968, 7.007, 1.875]], "Si": [[6.309, 12.046, 1.073], [0.398, 8.635, 11.648], [4.429, 10.157, 9.49], [3.058, 12.679, 8.112], [3.931, 10.572, 11.762], [6.79, 7.392, 5.624], [11.697, 10.506, 3.905], [6.051, 11.806, 8.93], [7.421, 2.918, 4.99], [1.314, 1.345, 8.481], [9.233, 0.696, 0.049], [0.814, 5.379, 2.544], [5.809, 5.378, 12.329], [4.987, 5.867, 5.616], [13.437, 7.638, 1.431], [3.62, 7.493, 11.011], [3.657, 10.46, 2.835], [11.811, 11.089, 7.278], [13.097, 3.545, 8.712], [8.86, 3.976, 12.674], [0.424, 2.798, 3.025], [4.151, 8.803, 4.979], [8.567, 10.73, 12.394], [8.626, 12.979, 11.664]]}}, "notes_on_the_results": {"known_limit": "A later test found that the cells of amorphous Ge₃₇Si₂₄S₃₉ have partly unmixed. On average, Ge is 58% of the atoms in a cell's richer half and 14% in the other, where a random mix would give about 45% and 29%. The means over the cells may therefore depend on their size, and needn't be a uniform film's."}, "run_times": ["melt and quench on a learned NEP in LAMMPS, and an anneal on PET-MAD-S 1.6, 6 runs (100 atoms): 1,198 to 1,585 s each on 4 vCPUs (AMD EPYC).", "r²SCAN+rVV10 relaxation in VASP, 6 runs (100 atoms): 375 to 1,338 s each on 16 vCPUs (AMD EPYC, Intel Xeon).", "r²SCAN response to a field in VASP, 4 runs (100 atoms): 1,176 to 2,385 s each on 16 vCPUs (AMD EPYC, Intel Xeon).", "r²SCAN+rVV10 force constants in VASP, 4 runs (100 atoms): 428 to 744 s each on 16 vCPUs (AMD EPYC, Intel Xeon).", "r²SCAN+rVV10 elastic constants in VASP, 6 runs (100 atoms): 760 to 1,409 s each on 16 vCPUs (AMD EPYC).", "HSE06 levels in VASP, 4 runs (100 atoms): 112 to 219 s each on 16 vCPUs (AMD EPYC).", "r²SCAN optical spectrum in VASP, 4 runs (100 atoms): 391 to 756 s each on 16 vCPUs (AMD EPYC)."]}